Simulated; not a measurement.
{"film": "amorphous Ga–Zn oxide (Ga:Zn = 1:1)", "defect": "an oxygen vacancy", "method": "Plane-wave PAW DFT in VASP 6.6.1, with the potentials In_d, Ga_d_GW, Zn, O and H, at 450 eV, in a periodic amorphous cell of about 72 metal atoms, made self-consistent at the one k-point (¼, ¼, ¼). Each run begins with a rough one in PBEsol, which in a charged cell gives a BRMIX warning, as it starts from neutral atoms. Every run is a single point at a structure that r²SCAN relaxed in our DFT code, in a cell that a learned potential had quenched. A defect's structure is a minimum from a search about one site. It needn't be the lowest there, nor its charge the stable one. The cell has one defect for about 100 O, and a uniform background cancels any charge. Its O are matched to the perfect film's by the least movement, which also names any vacant site, and a distance from the defect is from the nearest of that site and its H. r²SCAN and LAK are meta-GGAs, and HSE06 is a screened hybrid. A shift is a core electron's binding energy, as XPS sees it, less its element's mean in the perfect cell. An initial-state shift has no hole, and is that of the depth of r²SCAN's 1s level, for the metals too. A shift with the hole comes from the cost in total energy of taking an electron from one atom's O 1s, In 3d, Ga 2p or Zn 2p shell and out of the cell, while the valence electrons relax, without spin, and the atoms and the other core electrons are held. That cost less the 1s level's depth is set against its mean over eight O, or two atoms of that metal, drawn at random from the perfect cell, and the difference is added to the initial-state shift. A defect's cell is aligned with the perfect one on the levels of the half of the atoms that lie furthest from the defect. The atoms described are any hydroxyl's O, the nearest metal to any H on metal and, where electrons are trapped, the nearby metal or pair of metals whose spheres gain most s electrons in r²SCAN. Beside an H, those must also match the metals that hold the electrons in our DFT code. If that leaves no O or no metal, the most changed one is added, which is that within 4 Å whose 1s level the defect moves most, up or down. In, Ga and Zn count as bonded to O within 2.65, 2.35 and 2.5 Å, and to H within 2.45, 2.2 and 2.25, and H to O within 1.3.", "film's_making": "The film is modelled by 8 cubic, periodic and stoichiometric cells of 162 atoms, with no surface and no hydrogen of their own. A learned potential cooled each from a melt, at 10 K/ps from 1,900 to 700 K, at no pressure. r²SCAN relaxed the cells to zero pressure, though a cube keeps a shear stress of about 1 GPa, and aged them: it put a vacancy (neutral, and +2) or a proton at each O, or a hydride beside each metal atom, relaxed, undid that and relaxed again, and kept any form that was over 0.04 eV lower with no O–O or metal–metal bond. A wider search can still find lower ones. A sputtered or ALD film isn't made so, and its structure may differ.", "known_errors": "An initial-state shift can have the wrong sign beside a defect: in our first 450 or so defects, r²SCAN's hole added 0.4 to 1.0 eV at a hydroxyl, and took 0.3 to 1.0 eV from a metal with trapped electrons, 0.2 ± 0.1 from a hydride's metal and 0.1 ± 0.2 from an O beside a vacancy. Beside a charged defect that was alone, with no free carriers, the shifts would be roughly 0.2 eV higher for each positive charge and lower for each negative one, which can be 100% of them, and that isn't added. The few drawn atoms leave the zero of the shifts with a hole unsure by about 0.04 eV, or 8% of a shift of 0.5 eV. In five defects' cells, a cutoff of 600 eV or four k-points moved r²SCAN's shifts by at most 0.01 eV, or 2% of their mean size. Between gases, such shifts were within about 5% of those of PySCF with all electrons, though each metal had only two or three gases. No larger cell was tried, and no second code has repeated a film.", "lab_check": "Against hydroxyls' measured O 1s shifts in eight crystalline hydroxides and oxyhydroxides, r²SCAN's were 14% (0.16 eV) off on average, mostly too small, which passes our bar of 25%. LAK's and HSE06's were 12% off. In amorphous InGaZnO₄, ZnGa₂O₄ and ZnAl₂O₄, seven separations of O 1s from a metal's line, less the same in that metal's own oxide, were 92% (0.23 eV) off in r²SCAN, which misses that bar, though the sources themselves scatter by 0.1 to 0.3 eV. The shifts of metal–metal bonds in GaSe and InSe had the right sign and were 33% too small, but are too few for a test. No shift at a vacancy or a hydride was checked.", "series": "XPS shifts: oxygen vacancies in amorphous Ga–Zn oxide (Ga:Zn = 1:1)", "cell": {"name": "cell 1, site 110", "atoms_with_no_defect": "Ga36 Zn36 O90", "side_Å": 12.61, "film's_density_g/cm³": 5.17}, "charge": "0", "metals_about_the_vacant_site_in_the_perfect_film": "GaZn3", "atoms_within_4_Å_of_the_defect_or_described_below,_by_their_numbers_in_this_cell,_xyz_in_Å": "the vacant site: 0.00 0.00 0.00; Zn 52: 1.22 -0.25 -0.84; Ga 12: -0.56 1.55 -0.17; Zn 57: 0.70 0.23 1.63; Zn 40: -1.44 -1.80 -0.93; O 149: 0.70 -2.17 -1.03; O 73: -2.27 1.57 0.39; O 136: -2.29 -1.45 0.78; O 155: 0.92 -0.14 -2.86; O 92: -0.73 2.25 -1.92; O 97: -0.70 -0.15 3.01; O 75: 0.47 3.04 0.36; O 123: 3.12 -0.15 -0.70; O 127: -2.04 -0.74 -2.38; Ga 10: -3.25 0.10 0.51; Ga 16: -1.38 -1.81 2.40; O 94: 0.00 -2.84 1.71; O 153: 2.00 -0.89 2.67; O 80: 1.79 1.74 2.52; Ga 28: 0.29 -3.73 0.03; Ga 32: -0.71 -0.67 -3.65; Zn 58: 1.95 -2.75 2.07; Ga 1: 1.96 3.19 1.41", "atoms": [{"line": "O 1s of atom 149", "is": "the most changed O within 4 Å", "neighbours_(and_how_many_O_each_metal_has)": "Ga at 1.89 Å (4 O), Ga at 1.94 Å (5 O), Zn at 1.99 Å (3 O), Zn at 2.18 Å (4 O)", "from_the_defect_Å": 2.5, "in_the_perfect_film": "Ga at 1.85 Å (4 O), Ga at 1.88 Å (5 O), Zn at 1.95 Å (4 O)", "moved_from_there_Å": 0.61, "initial-state_shift_in_r²SCAN_eV": 0.33, "of_which_the_change_from_the_perfect_film_eV": 0.43, "shift_with_the_hole_eV": {"r²SCAN": 0.23, "LAK": 0.23, "HSE06": 0.24}}, {"line": "Zn 2p of atom 57", "is": "a metal with a share of the trapped electrons", "neighbours": "O at 2.00, 2.01 and 2.06 Å; nearest metal Ga at 2.56 Å", "from_the_defect_Å": 1.79, "in_the_perfect_film": "O at 1.94, 1.97, 2.01 and 2.03 Å; nearest metal Zn at 2.79 Å", "moved_from_there_Å": 0.18, "s_electrons_gained_in_r²SCAN": 0.06, "initial-state_shift_in_r²SCAN_eV": 0.98, "of_which_the_change_from_the_perfect_film_eV": 0.65, "shift_with_the_hole_eV": {"r²SCAN": 0.29, "LAK": 0.3, "HSE06": 0.26}}, {"line": "Ga 2p of atom 12", "is": "a metal with a share of the trapped electrons", "neighbours": "O at 1.80, 1.88 and 1.90 Å; nearest metal Zn at 2.56 Å", "from_the_defect_Å": 1.65, "in_the_perfect_film": "O at 1.78, 1.85, 1.85 and 1.89 Å; nearest metal Zn at 2.76 Å", "moved_from_there_Å": 0.3, "s_electrons_gained_in_r²SCAN": 0.05, "initial-state_shift_in_r²SCAN_eV": -0.1, "of_which_the_change_from_the_perfect_film_eV": 0.11, "shift_with_the_hole_eV": {"r²SCAN": -0.54, "LAK": -0.56, "HSE06": -0.55}}], "other_atoms_within_4_Å": {"columns": "the atom (and its neighbours), its distance from the defect in Å, its initial-state shift in r²SCAN, and the change in that from the perfect film, in eV", "rows": ["Zn 52 (3 O, was 4 O) 1.50 0.71 1.04", "Zn 40 (4 O) 2.48 0.49 0.11", "O 73 (Ga2) 2.79 -0.83 -0.28", "O 136 (Ga2Zn, was Ga2Zn2) 2.82 0.01 -0.13", "O 155 (Ga2Zn) 3.00 0.05 -0.11", "O 92 (Ga2Zn) 3.05 -0.15 -0.18", "O 97 (GaZn3) 3.09 0.09 0.01", "O 75 (Ga2Zn) 3.09 -0.45 -0.28", "O 123 (Zn3) 3.20 -0.56 -0.15", "O 127 (Ga2Zn) 3.23 0.19 -0.12", "Ga 10 (4 O) 3.30 -0.40 -0.14", "Ga 16 (4 O) 3.30 -0.40 -0.09", "O 94 (Ga2Zn) 3.32 -0.33 -0.05", "O 153 (Zn4) 3.46 -0.28 -0.06", "O 80 (GaZn3) 3.55 0.34 -0.12", "Ga 28 (5 O) 3.74 0.14 0.04", "Ga 32 (5 O, was 4 O) 3.78 0.16 -0.08", "Zn 58 (5 O) 3.95 -0.62 0.00", "Ga 1 (4 O) 4.00 0.01 -0.12"]}, "initial-state_shifts_in_r²SCAN_of_the_cell's_89_O": {"mean_change_from_the_perfect_film_of_the_12_within_4_Å_eV": -0.09, "greatest_eV": {"here": 0.84, "at_the_same_sites_in_the_perfect_film": 0.8}, "number_over_+0.8_eV": {"here": 1, "at_the_same_sites_in_the_perfect_film": 1}}, "mean_seconds_for_one_hole_on_16_vCPUs,_with_the_last_two_starting_from_r²SCAN's_orbitals": {"the start in PBEsol": 244, "r²SCAN": 326, "LAK": 339, "HSE06": 2578}, "run_times": ["r²SCAN ground state, with core levels and field gradients, in VASP, 2 runs (161 to 162 atoms): 527 to 800 s each on 16 vCPUs (AMD EPYC).", "single points with a core hole in r²SCAN, then LAK, then HSE06, in VASP, 3 runs (161 atoms): 3,188 to 4,059 s each on 16 vCPUs (AMD EPYC).", "LAK ground state, with core levels and field gradients, in VASP (161 atoms): 566 s on 16 vCPUs (AMD EPYC).", "HSE06 ground state, with core levels and field gradients, in VASP (161 atoms): 2,576 s on 16 vCPUs (AMD EPYC)."]}